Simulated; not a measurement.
{"formula": "Ca3YMn4O12", "space_group": "Pm", "property": "orbital make-up of the electronic states", "method": {"name": "r²SCAN+U (U = 1.7 eV on Mn), with Löwdin's projections of the states", "program": "our DFT code", "known_error": "In our tests on eleven compounds of Cr to Ni, VASP's U, which acts on other orbitals than our DFT code's, gave the d states 1 to 9 points more of the valence edge, in one made the lowest empty state another band's, and moved the d states' centre up by up to 0.4 eV and the anion's p down by up to 0.6 in the five where those were compared, while another choice of orbitals often changes a share by 10 to 60% of itself."}, "notes": ["Our DFT code projects the states on free atoms' orbitals, made orthogonal by Löwdin's method, and our own script averages over energy, so counts and shares are approximate.", "A shell's centre is the mean energy of the middle 80% of its filled states, over all its element's atoms, and its marks are the means around their 10% and 90% points. Its count includes its share of the bonds, so a formally empty shell has one too.", "What a shell has below the lowest energy that is counted, as in the 2s bands of N, O and F, is left out, so its count can be short.", "Energies are from the Fermi level, and states are counted down to −12 eV. A shell may have gaps between its marks, so its centre is a mean and needn't be a level. Weight in a distant band can pull a mark far out, and the centre too.", "The U lowers the filled states of the shell that it acts on and raises the empty ones, so these figures depend on its size.", "Densities of states are of both spins, and are converged to about 5%, except beside narrow peaks and in dips. Those at the Fermi level are averaged over about 0.1 eV, so beside a steep edge they take in its tail.", "The rest of the states lies in shells that aren't named, such as most elements' outer s, or in no orbital, as between the atoms. Most metals' empty p shells aren't projected on, so their neighbours' counts and shares take in part of that weight.", "The empty d shell of Ca is projected on for the shares, and not for the counts.", "The d shells of Ca and Y are wide enough to take in part of the neighbours' states, so their weight in the filled states and at the Fermi level can be too high.", "The remaining notes are on the crystal's structure and ground state.", "r²SCAN+U can choose the wrong magnetic order, or give one to a crystal that really has none."], "caution": "The crystal's structure or ground state is in some doubt; see the notes after the results.", "values": {"filled_shells": {"Y 4d": {"electrons_per_atom": 1.1, "centre_eV": -4.07, "lower_mark_eV": -6.3, "upper_mark_eV": -2.1}, "Mn 3d": {"electrons_per_atom": 4.8, "centre_eV": -4.82, "lower_mark_eV": -6.6, "upper_mark_eV": -1.9}, "O 2p": {"electrons_per_atom": 5.1, "centre_eV": -3.59, "lower_mark_eV": -6.1, "upper_mark_eV": -1.8}}, "states_at_the_fermi_level_per_eV_per_atom": 0.11, "mean_states_per_eV_per_atom_in_ranges_from_the_fermi_level": {"−1.5 to 0 eV": 0.064, "−0.3 to 0 eV": 0.1, "0 to 0.3 eV": 0.13, "0 to 1.5 eV": 0.11}, "shares_at_the_fermi_level_percent": {"Mn 3d": 55, "O 2p": 36, "Ca 3d": 1, "the rest": 8}, "states_at_the_fermi_level_per_eV_per_atom_of_its_element": {"Ca 3d": 0.006, "Y 4d": 0.01, "Mn 3d": 0.31, "O 2p": 0.069}}, "structure": {"cell": {"a": 5.276, "b": 7.471, "c": 5.371, "beta": 90.36}, "sites": [["Ca", "1a", 0, 0, 0], ["Ca", "1a", 0.4805, 0, 0.4981], ["Ca", "1b", 0.501, 0.5, 0.5889], ["Y", "1b", 0.9812, 0.5, 0.0982], ["Mn", "2c", 0.4899, 0.2484, 0.0427], ["Mn", "2c", 0.9927, 0.2483, 0.5466], ["O", "1a", 0.5666, 0, 0.0642], ["O", "1a", 0.9131, 0, 0.5614], ["O", "1b", 0.0677, 0.5, 0.5233], ["O", "1b", 0.4059, 0.5, 0.0256], ["O", "2c", 0.1958, 0.2169, 0.2493], ["O", "2c", 0.2854, 0.2105, 0.7513], ["O", "2c", 0.7065, 0.2967, 0.3272], ["O", "2c", 0.7869, 0.2945, 0.8378]], "relaxed_in": "r²SCAN+U (U = 1.7 eV on Mn)", "starting_structure": "a guess, made by putting other elements into another crystal's structure, and relaxing or resizing it with learned potentials"}, "ground_state": {"method": "r²SCAN+U", "program": "our DFT code", "energy_above_hull_meV_per_atom": 2, "magnetic_order": "ferromagnetic"}, "notes_on_the_results": {"notes": ["Within 1.5 eV of the Fermi level the density of states, per eV and atom and averaged over about 0.1 eV, is highest (0.66) at the lower end of that range. Unaveraged, it is under 0.002, as in a gap or a very light band, from about −1.38 to −0.63 eV.", "The remaining notes are on the crystal's structure and ground state.", "The electrons with a U may settle in several states, and this is the lowest that a search found in this cell.", "The ground state's Fermi level lies about 0.6 eV above a gap of about 0.8 eV, with 1 electron between them for every 20 atoms.", "The crystal comes out as a metal with its U, which suits insulators: a U favours moments, and an order of charges or orbitals that would open a gap can be missed."]}, "run_times": {"this_property": ["Our DFT code, r²SCAN+U single point with density of states, 2 runs (20 atoms, 245 k-points, 1,404-point k-mesh for the density of states, spin-polarised): 4.2 to 4.3 min each on 16 vCPUs (AMD EPYC).", "Of these, the runs added for the analysis of the shells (methods run: r²SCAN+U) used 67 vCPU-minutes.", "Of these, the runs added for the analysis of the Fermi level (methods run: r²SCAN+U) used 68 vCPU-minutes.", "A calculation may also rest on runs that weren't added for it."]}}